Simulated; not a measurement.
{"material": "amorphous SiO₂/largely crystalline HfO₂ with an oxide layer of 50% Eu and 50% La", "family": "dipole layers between amorphous silica and largely crystalline hafnia", "design": {"dopant": "La", "codopant": "Eu", "share": 50}, "added_cations_1e14_per_cm2": {"Eu": 3.63, "La": 3.63}, "method": "Learned potentials made this structure. NEP89 quenched the two films, and PET-MAD relaxed them, and then, with every mass set to 25 u, melted the middle of the stack at 5000 K, held it at 3200 K for 4.5 ps, cooled it to 1400 K in 9 ps and then to 100 K, and relaxed it. r²SCAN in VASP at 420 eV (PAW, Γ point, dipole correction) then relaxed it for up to 12 steps, towards 0.12 eV/Å. Atoms tagged 0 stayed where the potentials put them, and those tagged 2 moved as one body. A threshold shift is the vacuum step of a blank, which is the same stack with a layer of HfO₂, less this stack's. The learned potential is poor for open 4f shells, so it melted Y in place of Eu, and only the DFT relaxation tells the two apart. There Eu is trivalent, with its 4f electrons held in the core, so their levels are left out of the gap. Our DFT code has no PAW file of Eu, Gd or Yb with 4f in the core, so VASP calculated these cells. The undoped ones are our DFT code's.", "check_against_measurements": "This method missed its check: for six elements, differences between mean shifts were 0.32 V off, where 0.25 was allowed and predicting no change gives 0.44. That supports a large change's direction, and not its size. The other quantities are unchecked. No measured shift was compared for Eu.", "limits": "There is no silicon channel, gate metal or fixed charge, and the layer was put at the interface by hand. The potentials have no explicit long-range electrostatics. PET-MAD's energies favour large dipoles more than r²SCAN's do, so it probably exaggerates differences between layers. The slab's free faces can set its gap. The melt's height is fixed by an assumed volume for each oxide, which the added thickness mostly repeats.", "note": "This is one small glass. Its step scatters from glass to glass by 0.6 to 1.2 V, depending on the layer, so only the mean of many is a prediction. A state's shares are of its weight inside VASP's PAW spheres, and another division would give other shares.", "zero_of_the_shifts": "The blank only adds HfO₂ to HfO₂, which should shift nothing, yet its vacuum step lies 0.26 ± 0.05 V from that of the stack with no layer, for an unknown cause. So the zero of these shifts is unsure by about that much, and those from the blank were mostly more negative than the measured ones.", "threshold_shift_of_all_cells_V": {"mean": -0.536, "standard_error": 0.068, "cells": 127, "mean_from_the_stack_with_no_layer": -0.275}, "r2SCAN": {"vacuum_step_hafnia_less_silica_eV": -0.114, "slab_gap_eV": 4.05, "highest_filled_state_shares": {"O": 0.91, "Si": 0.0, "Hf": 0.07, "La": 0.0, "Eu": 0.01}, "lowest_empty_state_shares": {"O": 0.43, "Si": 0.31, "Hf": 0.14, "La": 0.06, "Eu": 0.06}, "threshold_shift_V": -1.708, "largest_force_left_eV_per_angstrom": 0.13, "dopants": {"Eu": {"effective_coordination_number": 5.47, "oxygen_bond_angstrom": 2.301, "share_of_its_oxygens_on_Si": 0.32, "share_of_its_oxygens_on_Hf": 0.68}, "La": {"effective_coordination_number": 5.05, "oxygen_bond_angstrom": 2.395, "share_of_its_oxygens_on_Si": 0.33, "share_of_its_oxygens_on_Hf": 0.67}}, "Si_O_Si_bridges": 44, "oxygens_on_one_Si": 8, "O_O_bonds": 0}, "structure_from_the_learned_potentials": {"cell_angstrom": [10.5, 10.5, 29.0], "elements": "O O Si O O O O O O Si Si Si Si O O Si O Si O O O Si Si O O Si O O Si O O O O Si O Si Si O O Si O O O O O O O O Si O O O Si O O O O Si Si Si Si O Si Si O O O O O Si O O Hf O O Hf O Hf Hf O O O Hf Hf O O Hf O Hf O Hf O O O Hf O Hf O O O O O Hf O O O O O O O O O O O O O O O O Hf O O Hf Hf O O O Hf O O Hf Hf O O O Hf O O Hf Hf O Hf Hf Hf O O O La O La Eu O O O O Eu La La O Eu Eu O O O", "tags": "11001001010010001110111011101010100111100110100101100101011000010011101021212121212121112222221211111221222211121111211111121122221122221221212211111111111111111111", "positions_angstrom": [[0.178, 4.641, 12.018], [4.235, 8.461, 9.672], [0.344, 5.976, 5.992], [9.718, 9.804, 5.18], [4.833, 2.349, 10.164], [4.152, 6.838, 7.678], [7.251, 0.693, 5.064], [7.59, 5.488, 11.574], [0.529, 8.757, 7.299], [4.01, 10.044, 12.218], [0.458, 9.596, 8.671], [3.5, 6.407, 6.251], [3.602, 5.282, 11.235], [6.832, 5.11, 6.542], [0.654, 3.058, 7.723], [5.507, 4.121, 6.41], [6.893, 10.289, 9.55], [9.566, 8.805, 11.266], [7.931, 5.829, 8.899], [6.113, 8.684, 7.684], [2.434, 1.967, 9.398], [5.463, 3.681, 9.486], [7.894, 6.54, 10.365], [4.323, 5.068, 5.795], [0.115, 8.773, 12.468], [2.803, 8.104, 10.38], [2.626, 6.505, 10.631], [5.189, 3.599, 7.918], [0.878, 2.077, 8.988], [5.562, 2.706, 5.538], [6.782, 7.746, 10.403], [8.28, 10.356, 7.268], [6.185, 3.545, 12.64], [6.818, 10.139, 7.951], [4.544, 0.043, 5.148], [3.321, 2.302, 10.673], [0.279, 2.692, 14.709], [5.534, 9.858, 11.714], [9.785, 9.488, 9.787], [5.759, 1.071, 5.701], [3.595, 9.379, 7.299], [4.105, 5.76, 12.65], [6.985, 3.561, 9.99], [9.48, 6.137, 6.921], [0.255, 2.227, 13.125], [8.721, 3.647, 7.272], [3.735, 7.748, 5.289], [1.672, 8.861, 9.535], [0.486, 8.895, 5.665], [0.131, 2.439, 10.378], [9.289, 7.213, 10.89], [1.92, 6.02, 6.469], [4.563, 8.34, 8.103], [8.618, 2.995, 11.922], [1.916, 9.595, 5.22], [4.76, 5.013, 10.102], [0.292, 7.362, 5.095], [6.809, 9.322, 10.842], [7.326, 3.869, 11.563], [8.717, 0.44, 5.796], [3.476, 9.358, 5.67], [0.119, 4.393, 5.513], [10.071, 3.192, 6.507], [10.232, 3.134, 11.825], [9.642, 1.796, 5.795], [0.574, 0.648, 8.295], [2.969, 8.889, 11.821], [3.423, 1.078, 11.788], [2.924, 3.73, 11.359], [8.234, 5.179, 7.409], [8.14, 9.48, 11.753], [5.866, 0.78, 7.298], [6.641, 5.856, 22.409], [8.036, 5.879, 18.061], [4.892, 6.969, 22.118], [6.567, 7.387, 17.796], [6.64, 4.483, 23.881], [4.838, 4.601, 19.674], [1.394, 3.192, 23.509], [6.615, 8.188, 19.798], [3.143, 4.483, 23.88], [3.49, 0.393, 20.242], [8.393, 8.442, 23.505], [3.053, 1.666, 18.727], [1.395, 9.697, 21.922], [10.104, 8.448, 20.309], [7.636, 1.771, 19.252], [3.179, 3.167, 20.074], [3.141, 5.856, 22.406], [3.142, 9.733, 23.881], [10.142, 0.609, 22.405], [10.142, 4.485, 23.882], [3.142, 2.042, 23.936], [6.642, 7.292, 23.934], [1.388, 9.114, 19.708], [1.394, 4.447, 21.925], [8.283, 4.815, 19.738], [5.237, 9.118, 17.907], [3.208, 8.298, 19.67], [9.466, 2.477, 15.643], [0.615, 4.286, 14.936], [8.39, 4.447, 21.926], [8.393, 3.192, 23.509], [9.008, 3.26, 18.561], [10.142, 2.044, 23.933], [3.141, 7.292, 23.931], [4.892, 1.721, 22.118], [10.142, 7.295, 23.933], [8.364, 8.582, 17.832], [6.569, 3.353, 19.703], [4.247, 0.944, 17.221], [8.391, 9.697, 21.921], [5.089, 6.098, 18.238], [9.281, 0.517, 19.403], [3.441, 5.739, 15.618], [3.117, 5.659, 20.265], [8.392, 6.972, 22.117], [1.758, 5.319, 17.87], [1.417, 2.801, 18.182], [5.647, 2.486, 16.575], [6.762, 4.086, 15.968], [6.629, 0.294, 20.245], [4.923, 9.809, 16.007], [6.642, 0.606, 22.408], [5.862, 7.833, 15.888], [0.886, 8.028, 18.046], [10.142, 9.735, 23.875], [1.393, 8.442, 23.505], [4.892, 9.694, 21.924], [1.394, 1.724, 22.118], [8.404, 9.197, 19.81], [1.564, 4.472, 19.648], [4.893, 4.445, 21.923], [6.643, 2.042, 23.934], [6.643, 9.733, 23.88], [4.893, 8.44, 23.507], [1.485, 0.239, 18.58], [8.392, 1.723, 22.117], [3.142, 0.606, 22.409], [10.018, 8.067, 16.613], [1.392, 6.972, 22.116], [4.898, 9.351, 19.878], [10.141, 5.857, 22.409], [4.893, 3.191, 23.507], [7.123, 1.437, 17.48], [4.033, 10.272, 13.798], [4.318, 3.416, 17.868], [1.453, 9.877, 14.472], [0.944, 7.749, 15.14], [0.075, 6.348, 13.532], [10.36, 1.279, 17.436], [4.338, 3.192, 15.021], [5.914, 0.958, 15.166], [6.569, 5.686, 20.385], [1.443, 1.812, 15.448], [8.802, 4.503, 16.444], [5.336, 5.562, 14.56], [3.045, 7.207, 17.331], [10.247, 9.97, 16.103], [2.512, 3.922, 16.283], [5.046, 1.945, 13.508], [9.15, 6.489, 15.491], [3.099, 9.191, 15.966], [10.202, 5.331, 20.229]]}, "structure_after_r2SCAN": {"cell_angstrom": [10.5, 10.5, 29.0], "elements": "O O Si O O O O O O Si Si Si Si O O Si O Si O O O Si Si O O Si O O Si O O O O Si O Si Si O O Si O O O O O O O O Si O O O Si O O O O Si Si Si Si O Si Si O O O O O Si O O Hf O O Hf O Hf Hf O O O Hf Hf O O Hf O Hf O Hf O O O Hf O Hf O O O O O Hf O O O O O O O O O O O O O O O O Hf O O Hf Hf O O O Hf O O Hf Hf O O O Hf O O Hf Hf O Hf Hf Hf O O O La O La Eu O O O O Eu La La O Eu Eu O O O", "tags": "11001001010010001110111011101010100111100110100101100101011000010011101021212121212121112222221211111221222211121111211111121122221122221221212211111111111111111111", "positions_angstrom": [[0.204, 4.671, 11.878], [4.212, 8.446, 9.663], [0.344, 5.976, 5.992], [9.718, 9.804, 5.18], [4.846, 2.32, 10.183], [4.152, 6.838, 7.678], [7.251, 0.693, 5.064], [7.605, 5.529, 11.543], [0.529, 8.757, 7.299], [3.968, 9.992, 12.171], [0.458, 9.596, 8.671], [3.5, 6.407, 6.251], [3.543, 5.246, 11.185], [6.832, 5.11, 6.542], [0.654, 3.058, 7.723], [5.507, 4.121, 6.41], [6.884, 10.304, 9.544], [9.551, 8.836, 11.237], [7.927, 5.84, 8.88], [6.113, 8.684, 7.684], [2.455, 2.007, 9.313], [5.454, 3.66, 9.489], [7.897, 6.57, 10.335], [4.323, 5.068, 5.795], [0.124, 8.82, 12.409], [2.778, 8.054, 10.358], [2.572, 6.45, 10.526], [5.189, 3.599, 7.918], [0.886, 2.073, 8.966], [5.562, 2.706, 5.538], [6.771, 7.758, 10.368], [8.28, 10.356, 7.268], [6.191, 3.642, 12.617], [6.818, 10.139, 7.951], [4.544, 0.043, 5.148], [3.308, 2.257, 10.629], [0.193, 2.683, 14.579], [5.496, 9.829, 11.672], [9.763, 9.518, 9.758], [5.759, 1.071, 5.701], [3.595, 9.379, 7.299], [4.039, 5.783, 12.572], [6.981, 3.58, 9.976], [9.48, 6.137, 6.921], [0.266, 2.227, 13.0], [8.721, 3.647, 7.272], [3.735, 7.748, 5.289], [1.658, 8.853, 9.532], [0.486, 8.895, 5.665], [0.11, 2.416, 10.326], [9.29, 7.252, 10.836], [1.92, 6.02, 6.469], [4.563, 8.34, 8.103], [8.627, 3.049, 11.897], [1.916, 9.595, 5.22], [4.715, 4.982, 10.068], [0.292, 7.362, 5.095], [6.792, 9.327, 10.831], [7.334, 3.918, 11.544], [8.717, 0.44, 5.796], [3.476, 9.358, 5.67], [0.119, 4.393, 5.513], [10.071, 3.192, 6.507], [10.24, 3.167, 11.742], [9.642, 1.796, 5.795], [0.574, 0.648, 8.295], [2.965, 8.789, 11.816], [3.333, 0.977, 11.669], [2.923, 3.67, 11.354], [8.234, 5.179, 7.409], [8.121, 9.486, 11.74], [5.866, 0.78, 7.298], [6.551, 5.898, 22.225], [7.955, 5.942, 17.914], [4.802, 7.012, 21.934], [6.483, 7.458, 17.673], [6.55, 4.526, 23.697], [4.754, 4.663, 19.508], [1.303, 3.235, 23.325], [6.523, 8.245, 19.643], [3.053, 4.526, 23.696], [3.426, 0.451, 20.082], [8.302, 8.485, 23.321], [2.956, 1.721, 18.6], [1.304, 9.74, 21.738], [10.005, 8.489, 20.152], [7.547, 1.831, 19.146], [3.083, 3.218, 19.924], [3.051, 5.898, 22.223], [3.051, 9.776, 23.697], [10.052, 0.652, 22.221], [10.052, 4.528, 23.698], [3.052, 2.085, 23.752], [6.552, 7.335, 23.75], [1.292, 9.153, 19.566], [1.303, 4.49, 21.741], [8.197, 4.87, 19.577], [5.171, 9.17, 17.763], [3.118, 8.368, 19.507], [9.348, 2.447, 15.444], [0.474, 4.292, 14.799], [8.3, 4.49, 21.742], [8.302, 3.234, 23.325], [8.927, 3.3, 18.45], [10.052, 2.087, 23.749], [3.051, 7.334, 23.748], [4.802, 1.763, 21.935], [10.052, 7.338, 23.749], [8.289, 8.625, 17.694], [6.471, 3.413, 19.515], [4.178, 1.015, 17.102], [8.3, 9.74, 21.737], [5.018, 6.15, 18.065], [9.184, 0.57, 19.322], [3.336, 5.812, 15.458], [3.031, 5.705, 20.089], [8.301, 7.014, 21.934], [1.617, 5.39, 17.733], [1.319, 2.859, 18.066], [5.58, 2.534, 16.476], [6.675, 4.133, 15.846], [6.526, 0.345, 20.078], [4.854, 9.873, 15.89], [6.551, 0.649, 22.224], [5.788, 7.898, 15.748], [0.782, 8.12, 17.902], [10.051, 9.778, 23.691], [1.303, 8.485, 23.321], [4.801, 9.736, 21.74], [1.303, 1.766, 21.934], [8.315, 9.244, 19.665], [1.47, 4.521, 19.498], [4.803, 4.488, 21.739], [6.553, 2.085, 23.751], [6.552, 9.776, 23.696], [4.802, 8.482, 23.323], [1.406, 0.294, 18.472], [8.302, 1.766, 21.933], [3.051, 0.649, 22.225], [9.924, 8.115, 16.472], [1.301, 7.015, 21.932], [4.805, 9.407, 19.72], [10.051, 5.9, 22.225], [4.803, 3.234, 23.323], [7.068, 1.494, 17.367], [4.002, 10.258, 13.737], [4.248, 3.478, 17.742], [1.407, 9.921, 14.393], [0.914, 7.779, 15.072], [0.089, 6.368, 13.47], [10.219, 1.304, 17.327], [4.28, 3.234, 14.931], [5.859, 1.016, 15.067], [6.483, 5.73, 20.209], [1.362, 1.829, 15.332], [8.756, 4.535, 16.294], [5.278, 5.648, 14.505], [2.94, 7.274, 17.195], [10.137, 9.985, 15.929], [2.428, 3.952, 16.159], [4.984, 1.991, 13.377], [9.086, 6.558, 15.322], [3.026, 9.283, 15.894], [10.109, 5.375, 20.071]]}, "run_times": ["melt and quench of 2 cells with the learned potential PET-MAD, 64 runs (164 atoms): 2,066 to 4,894 s each on 4 vCPUs (AMD EPYC, Intel Xeon).", "r²SCAN relaxation in VASP, 127 runs (164 atoms): 2,316 to 6,812 s each on 16 vCPUs (AMD EPYC, Intel Xeon).", "HSE06 single point in VASP, 4 runs (164 atoms): 1,960 to 2,099 s each on 16 vCPUs (AMD EPYC)."]}